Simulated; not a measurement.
{"series": "on bare TiN(100): GaL₃ dissociates at its bond to L", "what_changes": "the ligand L", "about": "These values are gathered from the members' own records, and the series may have further members that aren't given here. A pair of members is compared in the methods that have both. The methods disagree on it if two put it in opposite orders, each by more than any stated margin, and it's otherwise too close to tell if one is within that margin. Signs are counted likewise. A percentage is null where the mean size is within the margin. Agreement between methods doesn't show that they're right.", "quantities": [{"quantity": "the barrier from the lowest earlier minimum on the surface to the saddle, in eV", "methods_and_checks": ["Plane-wave PAW DFT on slabs in the DFT code, with no zero-point terms. A learned potential proposed the structures, r²SCAN+rVV10 converged them, and any other method is a single point on those. This sort of step missed our check against measurements. Against 10 barriers from the gas to the dissociation of H₂, CH₄ and NH₃ on elemental metals, derived from experiments, r²SCAN+rVV10 was off by 0.34 eV on average (55% of their mean size), and too low in 9. Of 24 differences over 0.3 eV between those cases, r²SCAN+rVV10 had the right sign in 24, and was off by 0.26 eV (35%) on average. Most of the references are for a rigid face, where ours relaxes. That of H₂ on Ru is on the way in from the gas, where ours is a later saddle. No precursor was checked. RPBE has no dispersion term, so can put a state that dispersion binds, as it does a large adsorbed molecule, far too high. The methods' agreement is therefore also counted without it."], "members": [{"member": "Et", "note": "Its own record lists a doubt. The program warned of one of its states in RPBE.", "r²SCAN+rVV10": 0.79, "rev-vdW-DF2": 0.76, "RPBE": 0.77}, {"member": "Me", "note": "Its own record lists a doubt. Its saddle is very loose, or another motion's. The program warned of one of its states in rev-vdW-DF2 and RPBE.", "r²SCAN+rVV10": 1.38, "rev-vdW-DF2": 1.29, "RPBE": 1.28}], "agreement": {"margin": 0.03, "all methods but RPBE": {"on_each_member's_sign": {"agree": 2, "disagree": 0}, "on_each_pair's_order": {"agree": 1, "disagree": 0}}, "all methods": {"on_each_member's_sign": {"agree": 2, "disagree": 0}, "on_each_pair's_order": {"agree": 1, "disagree": 0}}, "rev-vdW-DF2 against r²SCAN+rVV10": {"on_each_member's_sign": {"agree": 2, "disagree": 0}, "on_each_pair's_order": {"agree": 1, "disagree": 0}, "mean_difference": -0.06, "mean_absolute_difference_as_percent_of_the_mean_size": 5.5, "mean_absolute_difference_in_changes_between_members_as_percent_of_their_mean_size": 10.2}, "RPBE against r²SCAN+rVV10": {"on_each_member's_sign": {"agree": 2, "disagree": 0}, "on_each_pair's_order": {"agree": 1, "disagree": 0}, "mean_difference": -0.06, "mean_absolute_difference_as_percent_of_the_mean_size": 5.5, "mean_absolute_difference_in_changes_between_members_as_percent_of_their_mean_size": 13.6}}}, {"quantity": "the largest rise on the whole way from the reactants to the products, any desorption included, in eV", "methods_and_checks": ["Plane-wave PAW DFT on slabs in the DFT code, with no zero-point terms. A learned potential proposed the structures, r²SCAN+rVV10 converged them, and any other method is a single point on those. This sort of step missed our check against measurements. Against 10 barriers from the gas to the dissociation of H₂, CH₄ and NH₃ on elemental metals, derived from experiments, r²SCAN+rVV10 was off by 0.34 eV on average (55% of their mean size), and too low in 9. Of 24 differences over 0.3 eV between those cases, r²SCAN+rVV10 had the right sign in 24, and was off by 0.26 eV (35%) on average. Most of the references are for a rigid face, where ours relaxes. That of H₂ on Ru is on the way in from the gas, where ours is a later saddle. No precursor was checked. RPBE has no dispersion term, so can put a state that dispersion binds, as it does a large adsorbed molecule, far too high. The methods' agreement is therefore also counted without it."], "members": [{"member": "Et", "note": "Its own record lists a doubt. The program warned of one of its states in RPBE.", "r²SCAN+rVV10": 0.79, "rev-vdW-DF2": 0.76, "RPBE": 1.22}, {"member": "Me", "note": "Its own record lists a doubt. Its saddle is very loose, or another motion's. The program warned of one of its states in rev-vdW-DF2 and RPBE.", "r²SCAN+rVV10": 1.38, "rev-vdW-DF2": 1.29, "RPBE": 1.4}], "agreement": {"margin": 0.03, "all methods but RPBE": {"on_each_member's_sign": {"agree": 2, "disagree": 0}, "on_each_pair's_order": {"agree": 1, "disagree": 0}}, "all methods": {"on_each_member's_sign": {"agree": 2, "disagree": 0}, "on_each_pair's_order": {"agree": 1, "disagree": 0}}, "rev-vdW-DF2 against r²SCAN+rVV10": {"on_each_member's_sign": {"agree": 2, "disagree": 0}, "on_each_pair's_order": {"agree": 1, "disagree": 0}, "mean_difference": -0.06, "mean_absolute_difference_as_percent_of_the_mean_size": 5.5, "mean_absolute_difference_in_changes_between_members_as_percent_of_their_mean_size": 10.2}, "RPBE against r²SCAN+rVV10": {"on_each_member's_sign": {"agree": 2, "disagree": 0}, "on_each_pair's_order": {"agree": 1, "disagree": 0}, "mean_difference": 0.225, "mean_absolute_difference_as_percent_of_the_mean_size": 20.7, "mean_absolute_difference_in_changes_between_members_as_percent_of_their_mean_size": 69.5}}}, {"quantity": "the saddle's energy from the gas, in eV", "methods_and_checks": ["Plane-wave PAW DFT on slabs in the DFT code, with no zero-point terms. A learned potential proposed the structures, r²SCAN+rVV10 converged them, and any other method is a single point on those. This sort of step missed our check against measurements. Against 10 barriers from the gas to the dissociation of H₂, CH₄ and NH₃ on elemental metals, derived from experiments, r²SCAN+rVV10 was off by 0.34 eV on average (55% of their mean size), and too low in 9. Of 24 differences over 0.3 eV between those cases, r²SCAN+rVV10 had the right sign in 24, and was off by 0.26 eV (35%) on average. Most of the references are for a rigid face, where ours relaxes. That of H₂ on Ru is on the way in from the gas, where ours is a later saddle. No precursor was checked. RPBE has no dispersion term, so can put a state that dispersion binds, as it does a large adsorbed molecule, far too high. The methods' agreement is therefore also counted without it."], "members": [{"member": "Et", "note": "Its own record lists a doubt. The program warned of one of its states in RPBE.", "rev-vdW-DF2": -0.57, "RPBE": 1.22}, {"member": "Me", "note": "Its own record lists a doubt. Its saddle is very loose, or another motion's. The program warned of one of its states in rev-vdW-DF2 and RPBE.", "rev-vdW-DF2": 0.07, "RPBE": 1.4}]}, {"quantity": "the adsorption energy, in eV", "methods_and_checks": ["Plane-wave PAW DFT on slabs in the DFT code, with no zero-point terms. A learned potential proposed the structures, r²SCAN+rVV10 converged them, and any other method is a single point on those. This sort of step missed our check against measurements. Against 10 barriers from the gas to the dissociation of H₂, CH₄ and NH₃ on elemental metals, derived from experiments, r²SCAN+rVV10 was off by 0.34 eV on average (55% of their mean size), and too low in 9. Of 24 differences over 0.3 eV between those cases, r²SCAN+rVV10 had the right sign in 24, and was off by 0.26 eV (35%) on average. Most of the references are for a rigid face, where ours relaxes. That of H₂ on Ru is on the way in from the gas, where ours is a later saddle. No precursor was checked. RPBE has no dispersion term, so can put a state that dispersion binds, as it does a large adsorbed molecule, far too high. The methods' agreement is therefore also counted without it."], "members": [{"member": "Et", "note": "Its own record lists a doubt. The program warned of one of its states in RPBE.", "r²SCAN+rVV10": -1.71, "rev-vdW-DF2": -1.33, "RPBE": 0.45}, {"member": "Me", "note": "Its own record lists a doubt. The program warned of one of its states in rev-vdW-DF2 and RPBE.", "r²SCAN+rVV10": -1.57, "rev-vdW-DF2": -1.21, "RPBE": 0.11}], "agreement": {"margin": 0.03, "all methods but RPBE": {"on_each_member's_sign": {"agree": 2, "disagree": 0}, "on_each_pair's_order": {"agree": 1, "disagree": 0}}, "all methods": {"on_each_member's_sign": {"agree": 0, "disagree": 2}, "on_each_pair's_order": {"agree": 0, "disagree": 1}}, "rev-vdW-DF2 against r²SCAN+rVV10": {"on_each_member's_sign": {"agree": 2, "disagree": 0}, "on_each_pair's_order": {"agree": 1, "disagree": 0}, "mean_difference": 0.37, "mean_absolute_difference_as_percent_of_the_mean_size": 22.6, "mean_absolute_difference_in_changes_between_members_as_percent_of_their_mean_size": 14.3}, "RPBE against r²SCAN+rVV10": {"on_each_member's_sign": {"agree": 0, "disagree": 2}, "on_each_pair's_order": {"agree": 0, "disagree": 1}, "mean_difference": 1.92, "mean_absolute_difference_as_percent_of_the_mean_size": 117.1, "mean_absolute_difference_in_changes_between_members_as_percent_of_their_mean_size": 342.9}}}, {"quantity": "the reaction energy, in eV", "methods_and_checks": ["Plane-wave PAW DFT on slabs in the DFT code, with no zero-point terms. A learned potential proposed the structures, r²SCAN+rVV10 converged them, and any other method is a single point on those. This sort of step missed our check against measurements. Against 10 barriers from the gas to the dissociation of H₂, CH₄ and NH₃ on elemental metals, derived from experiments, r²SCAN+rVV10 was off by 0.34 eV on average (55% of their mean size), and too low in 9. Of 24 differences over 0.3 eV between those cases, r²SCAN+rVV10 had the right sign in 24, and was off by 0.26 eV (35%) on average. Most of the references are for a rigid face, where ours relaxes. That of H₂ on Ru is on the way in from the gas, where ours is a later saddle. No precursor was checked. RPBE has no dispersion term, so can put a state that dispersion binds, as it does a large adsorbed molecule, far too high. The methods' agreement is therefore also counted without it."], "members": [{"member": "Et", "note": "Its own record lists a doubt. The program warned of one of its states in RPBE.", "rev-vdW-DF2": -0.58, "RPBE": 1.21}, {"member": "Me", "note": "Its own record lists a doubt. The program warned of one of its states in rev-vdW-DF2 and RPBE.", "rev-vdW-DF2": -0.51, "RPBE": 0.76}]}]}